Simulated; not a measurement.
{"formula": "Ca2FeReO6", "space_group": "P2_1/c", "property": "Bader charges", "method": {"name": "r²SCAN+U (U = 2.5 eV on Fe), with Bader's analysis of the density", "program": "our DFT code", "known_error": "In our tests on over 100 crystals, our DFT code's and VASP's mean charges of an element differed by 0.01 e in the median, and by about 0.3 e at most, in perchlorates, where our DFT code's match a calculation with all the electrons."}, "notes": ["A Bader charge is not an oxidation state: in a salt it's usually smaller, and in an alloy it also counts how the atoms share the space.", "Our own script averages the atoms' charges, and gives any maximum of the density on a bond between two like atoms of a non-metal or metalloid to those atoms.", "The values leave out spin–orbit coupling.", "The remaining notes are on the crystal's structure and ground state.", "The magnetic orders were compared without spin–orbit coupling, which is strong on Re, and can change which is lowest.", "r²SCAN+U can choose the wrong magnetic order, or give one to a crystal that really has none."], "caution": "The crystal's structure or ground state is in some doubt; see the notes after the results.", "structure": {"cell": {"a": 5.416, "b": 5.641, "c": 9.308, "beta": 124.95}, "sites": [["Ca", "4e", 0.2325, 0.0593, 0.7465], ["Fe", "2a", 0, 0, 0], ["Re", "2d", 0.5, 0, 0.5], ["O", "4e", 0.1619, 0.1896, 0.4518], ["O", "4e", 0.2736, 0.7215, 0.4515], ["O", "4e", 0.3489, 0.0298, 0.2543]], "relaxed_in": "r²SCAN+U (U = 2.5 eV on Fe)", "starting_structure": "a calculated one from the Materials Project"}, "values": {"mean_charges_e": {"Ca": 1.61, "Fe": 1.54, "Re": 2.79, "O": -1.26}, "mean_basin_volumes_Å3": {"Ca": 11.3, "Fe": 8.9, "Re": 9.3, "O": 12.6}}, "ground_state": {"method": "r²SCAN+U", "program": "our DFT code", "energy_above_hull_meV_per_atom": 0, "magnetic_order": "ferrimagnetic"}, "notes_on_the_results": {"notes": ["The remaining notes are on the crystal's structure and ground state.", "The crystal has moments on Re, which has no U, and in our tests on such compounds so narrow a gap in r²SCAN+U was typically a seventh of HSE06's."]}, "run_times": {"this_property": ["Our DFT code, r²SCAN+U single point with Bader charges (20 atoms, 168 k-points, spin-polarised): 45 s on 16 vCPUs (AMD EPYC)."]}}